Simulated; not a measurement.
{"material": "amorphous B₇₀P₃₀ oxide", "nominal_atomic_percent": {"B": 25.0, "O": 64.29, "P": 10.71}, "how_its_cells_were_made": "The learned potential PET-MAD-S 1.6 cooled 6 melts of about 101 atoms (starting temperature 3500 to 3800 K) at 97 to 100 K/ps, with its pressure corrected to DFT's, to 45% of their starting temperature, and then to 300 K in a few ps. VASP, in r²SCAN+rVV10 without spin, then relaxed each glass's atoms and volume at 0 K. Springs kept the hot anions from pairing. So fast a quench leaves more disorder than a real glass has, and the composition may really crystallise or unmix.", "cell": "Number 4 of 6. One cell's values scatter about the glass's.", "atoms_in_the_cell": {"B": 26, "O": 64, "P": 10}, "structure": {"method": "A learned potential's quench, last relaxed in r²SCAN+rVV10 by our DFT code.", "cubic_cell_side_angstrom": 10.686, "positions_angstrom": {"B": [[3.17, 7.61, 9.35], [10.1, 2.49, 1.2], [1.58, 0.52, 8.83], [5.19, 3.76, 4.16], [0.62, 4.42, 2.35], [7.23, 4.99, 3.59], [6.2, 1.62, 2.67], [4.72, 1.29, 10.45], [0.87, 7.02, 10.23], [9.51, 2.09, 5.75], [8.61, 6.03, 5.32], [2.57, 9.3, 7.78], [2.39, 2.33, 7.56], [7.61, 6.46, 7.67], [8.29, 9.4, 5.17], [10.21, 10.48, 4.52], [6.89, 0.46, 9.55], [2.86, 3.74, 3.13], [0.23, 6.9, 1.95], [5.99, 9.98, 5.47], [3.9, 1.79, 2.0], [0.78, 0.55, 0.46], [1.49, 10.41, 2.9], [4.71, 6.54, 0.25], [0.15, 7.08, 4.38], [7.78, 1.75, 0.74]], "O": [[10.3, 3.24, 5.18], [0.91, 7.42, 5.51], [5.4, 5.72, 10.04], [0.82, 10.44, 4.06], [3.2, 8.96, 8.91], [9.43, 7.56, 1.83], [6.25, 2.57, 8.01], [1.82, 10.44, 7.71], [1.25, 10.62, 10.02], [8.34, 5.6, 8.54], [10.28, 6.67, 9.7], [1.79, 1.86, 8.7], [4.02, 6.84, 8.31], [8.09, 6.26, 0.14], [0.1, 4.75, 7.26], [7.06, 9.53, 4.62], [8.74, 2.4, 1.41], [2.73, 8.61, 6.58], [9.63, 0.86, 5.08], [4.88, 1.64, 2.98], [9.44, 9.34, 4.45], [5.94, 9.22, 6.74], [8.04, 2.44, 5.84], [9.65, 6.42, 4.53], [1.0, 7.35, 0.85], [5.87, 6.86, 3.95], [3.88, 3.98, 4.0], [4.47, 2.52, 9.83], [7.88, 5.55, 2.47], [3.07, 6.1, 5.91], [6.98, 7.79, 1.81], [0.19, 3.17, 2.07], [7.76, 5.05, 4.81], [4.78, 8.68, 2.56], [8.42, 9.38, 6.58], [3.98, 1.02, 0.87], [5.57, 0.4, 9.86], [1.01, 10.66, 1.69], [7.38, 7.83, 8.31], [0.0, 1.63, 0.31], [4.67, 9.89, 4.78], [9.6, 4.24, 10.25], [6.23, 5.85, 7.58], [4.37, 4.37, 8.23], [3.78, 2.17, 7.43], [6.13, 4.24, 3.27], [7.86, 1.16, 10.2], [8.26, 6.67, 6.44], [10.07, 2.18, 7.12], [10.64, 5.49, 1.9], [7.39, 10.27, 8.59], [2.91, 10.17, 3.03], [2.92, 2.69, 2.21], [5.02, 6.33, 1.61], [3.08, 7.99, 4.26], [1.79, 4.57, 3.1], [1.86, 7.06, 9.32], [5.66, 3.02, 5.25], [7.11, 1.62, 3.71], [6.18, 0.7, 5.86], [1.75, 2.97, 6.56], [3.83, 7.46, 10.63], [0.69, 7.39, 3.19], [6.56, 1.62, 1.38]], "P": [[0.2, 3.44, 6.63], [8.2, 6.76, 1.59], [5.04, 5.76, 8.49], [4.86, 2.85, 8.33], [7.24, 9.15, 7.56], [9.21, 5.56, 9.79], [2.45, 7.38, 5.69], [6.78, 1.95, 5.22], [5.66, 7.34, 2.59], [3.84, 9.2, 3.74]]}}, "density": {"method": "The volume that VASP's r²SCAN+rVV10 gave after the learned potential's quench.", "known_error": "It was 4% from the measured density (root mean square) in 45 oxide glasses and dense films.", "g_per_cm3": 2.2}, "thermal_conductivity": {"method": "Calculated by the harmonic theory of Allen and Feldman, in r²SCAN+rVV10 without spin, by our plane-wave PAW DFT code. That relaxed the cell's atoms again at its volume, to 0.003 eV/Å, and found its force constants by perturbation theory, at 500 eV and Γ. They were interpolated to 4×4×4 wavevectors, with the long-ranged forces of the Born charges. A mode's diffusivity sums its couplings to the others by the heat flux, and we gave that sum's delta function a Gaussian's standard deviation of 1.9 meV, which is four spacings of the lower half of the modes. The modes have Bose–Einstein statistics, and the structure is frozen at every temperature. Anharmonicity, the long free paths of sound waves, any electrons' heat and a film's interfaces are left out.", "known_error": "It usually reads low, and it failed its check on films. For about 55 bulk oxide glasses at room temperature, it gave a median 0.8 of the measured value, and 0.65 to 1.1 for eight in ten. About a quarter of those were measured as diffusivities, which we multiplied by our own heat capacities. For 19 oxide and nitride films the median was 0.8 too, but that range was 0.5 to 1.6, and it predicted the changes between one laboratory's films no better than assuming none. In–Zn and In–Ga–Zn oxides read 0.45 to 0.75, and no oxide of Hf or Zr could be checked. Other temperatures are nearly unchecked, and the cold values can be much lower still, as Si₃N₄'s was at 100 K.", "at_300_k_w_per_m_k": 0.722, "along_x_y_and_z_at_300_k_w_per_m_k": [0.905, 0.501, 0.761], "by_temperature_w_per_m_k": {"100 K": 0.334, "150 K": 0.464, "200 K": 0.568, "250 K": 0.653, "300 K": 0.722, "400 K": 0.831, "500 K": 0.91, "600 K": 0.967}}, "dielectric_response": {"method": "Perturbation theory in r²SCAN+rVV10 by our DFT code, on a shifted 2×2×2 mesh, with the ions' part from the harmonic modes at Γ. One soft mode can dominate that part in a cell.", "known_error": "These weren't themselves checked against measurements. In 356 oxide cells both constants were a median 2% above those of a method in VASP, whose static constant erred by about 25% against measured oxides. That one was 1.6 to 1.8 times too high for five of nine films with much La or Zr, and only 0.4 to 0.6 of the four highest measured constants, those of Nb₂O₅, SrTa₂O₆, LaLuO₃ and a bismuth borate.", "electronic_dielectric_constant": 2.29, "static_dielectric_constant": 4.14, "mean_born_charges_e": {"B": 2.4, "O": -1.53, "P": 3.56}}, "run_times": ["r²SCAN+rVV10 relaxation, perturbation theory with a field and Allen–Feldman sums in our DFT code (100 atoms): 356 s on 16 vCPUs (AMD EPYC)."]}